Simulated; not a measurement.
{"formula": "VRu2Rh", "space_group": "P4/mmm", "property": "magnetic ground state among collinear orders", "method": {"name": "r²SCAN", "program": "dft", "known_error": "On metals of V to Ni other than oxides and halides in our tests, it told rightly whether a magnet has a net moment or is an antiferromagnet in 82 of 96, made strong magnets' net moments 14% too large on average, and gave moments to 13 of 22 that have no magnetic order. Its competing phases and elements may have used any of our builds. Put on one zero, their energies agreed within 0.13 meV per atom in nine of ten, but about one magnetic run in fifty ended in another state."}, "structure": {"cell": {"a": 3.762, "c": 3.795}, "sites": [["V", "1a", 0, 0, 0], ["Ru", "2e", 0, 0.5, 0.5], ["Rh", "1c", 0.5, 0.5, 0]], "relaxed_in": "r²SCAN", "starting_structure": "a calculated one from the Alexandria database"}, "values": {"magnetic_order": "none", "kind_of_order_is_decided_in_this_method": true, "net_moment_μB_per_formula_unit": 0.0}, "ground_state": {"method": "r²SCAN", "program": "dft", "energy_above_hull_meV_per_atom": 63}, "notes_on_the_results": {"notes": ["No lower state came from starting with parallel or opposed spins."]}}